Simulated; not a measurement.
{"formula": "CaRhBi2", "space_group": "P4/nmm", "property": "plasma frequency and Fermi velocity", "method": {"name": "r²SCAN+rVV10", "program": "The DFT code and BoltzTraP2 26.3.1", "known_error": "In our tests on 28 metals, its plasma frequencies missed the measured ones by 13% in the median and were mostly too high, most of all in the magnets Fe and FeSn, at 1.7 and 2.6 times the measured."}, "notes": ["BoltzTraP2 interpolated the bands from 4389 irreducible k-points. The sums over the Fermi surface are at 300 K, without spin–orbit coupling. The plasma frequency is Drude's, unscreened. All electrons are taken to have one mean free path λ, which isn't calculated. Correlations that make electrons heavier are left out.", "These are the figures of the magnetic order that is given, and can change much with that order.", "The remaining notes are on the crystal's structure and ground state.", "The magnetic orders were compared without spin–orbit coupling, which is strong on Rh, and can change which is lowest."], "caution": "The crystal's structure or ground state is in some doubt; see the notes after the results.", "values": {"plasma_frequency_eV": 5.88, "rms_fermi_velocity_1e5_m_per_s": 8.73, "resistivity_times_mean_free_path_1e-16_ohm_m2": 14.8, "lowest_plasma_frequency_eV": 1.73, "highest_plasma_frequency_eV": 7.1, "resistivity_times_mean_free_path_along_best_axis_1e-16_ohm_m2": 10.5, "resistivity_times_mean_free_path_along_worst_axis_1e-16_ohm_m2": 87.1, "spin_polarisation_of_current_percent": -3}, "structure": {"origin_choice": 2, "cell": {"a": 4.532, "c": 9.864}, "sites": [["Ca", "2c", 0.25, 0.25, 0.2374], ["Rh", "2a", 0.75, 0.25, 0], ["Bi", "2b", 0.75, 0.25, 0.5], ["Bi", "2c", 0.25, 0.25, 0.8484]], "relaxed_in": "r²SCAN+rVV10", "starting_structure": "a calculated one from the Alexandria database"}, "ground_state": {"method": "r²SCAN+rVV10", "program": "dft", "energy_above_hull_meV_per_atom": 32, "magnetic_order": "ferromagnetic", "kind_of_order_is_decided_in_this_method": false}, "notes_on_the_results": {"notes": ["The plasma frequency is 7.10 eV in the ab plane and 1.73 along c, with a root mean square of 5.88.", "The resistivity times λ is 10.5 × 10⁻¹⁶ Ω m² in the ab plane and 87.1 along c, with a harmonic mean of 14.8.", "The mean plasma frequency is 4.09 eV for the majority spin and 4.23 eV for the minority spin, which add in squares. In these sums the two spins have 0.26 and 0.18 states per eV and atom, with root-mean-square velocities of 7.90 and 9.81 × 10⁵ m/s. With one relaxation time, the current's spin polarisation is 3%, in favour of the minority spin.", "The remaining notes are on the crystal's structure and ground state.", "The magnetic order is undecided, since the lowest states are too close to rank with confidence. DFT often gives a metal weak moments that the real one lacks, so this one's may not be real."]}, "run_times": {"this_property": ["r²SCAN+rVV10 single point with band energies, 16 runs (8 atoms, 512 k-points, spin-polarised): from 16 s (bands at 50 k-points) to 66 s (bands at 878 k-points) on 16 vCPUs, summing to 10 min.", "BoltzTraP2, band interpolation and Boltzmann transport, 5 runs (8 atoms, 10 bands): from 6 s (50 irreducible k-points) to 34 s (1,617 irreducible k-points) on 4 vCPUs (AMD EPYC), summing to 70 s.", "BoltzTraP2, band interpolation and Boltzmann transport (8 atoms, 10 bands, 4,389 irreducible k-points): 97 s on 32 vCPUs (AMD EPYC).", "Together these used 3.6 vCPU-hours."]}}